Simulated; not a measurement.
{"formula": "Gd3Ga5O12", "space_group": "Ia-3d", "property": "lattice thermal conductivity", "of": {"temperature_K": 300}, "method": {"name": "the phonons' Boltzmann equation with three-phonon, four-phonon and isotope scattering but none by spins, and wave-like tunnelling between branches, on forces from r²SCAN", "program": "The DFT code, phono3py 4.13 and FourPhonon 1.3, with our own scripts for the force constants and the isotopes' scattering", "known_error": "In our test of r²SCAN near 300 K on 44 crystals that are bonded in three dimensions, it lay typically 13% above single crystals' measured values and 50% above polycrystals', and one in ten was off by a factor of 2. None of those was a metal or a magnet, or held hydrogen. Our tests used an earlier version of our scripts."}, "notes": ["The conductivity is a mean over directions, for the perfect lattice as it is at 0 K, whether or not that survives to this temperature.", "The force constants were fitted to the forces in 18 randomly displaced supercells, with Born charges found by perturbation theory with PBEsol, on the crystal as relaxed in that.", "The strongest bonds set the cubic forces' share, which says little of a loosely held atom.", "The carriers' medians are weighted by the heat that each mode carries, and that of the free path needn't be the product of the other two. These medians follow whichever modes still carry the heat, so more scattering can raise them.", "Branches are counted from the lowest at each wavevector.", "The phonons' mesh has 125 wavevectors, and a listed mode's share of the heat is that of all its equivalent wavevectors together. The modes nearest Γ also stand for the longer waves that the mesh misses, so their shares, and those of the lowest frequencies, depend on the mesh.", "Tunnelling between branches is in the conductivity, and is left out of the shares of the heat and of the medians.", "The grains' walls are taken to scatter every phonon.", "An element's sites are numbered in the order in which the structure lists them.", "The heat capacity and the diffusivity too are the vibrations' alone.", "Wavevectors q are in the reciprocal axes of the conventional cell.", "The remaining notes are on the crystal's structure and ground state.", "The gap in r²SCAN is typically 20 to 30% too narrow, by our tests.", "r²SCAN can choose the wrong magnetic order, or give one to a crystal that really has none."], "caution": "The crystal's structure or ground state is in some doubt; see the notes after the results.", "structure": {"cell": {"a": 12.376}, "sites": [["Gd", "24c", 0.125, 0, 0.25], ["Ga", "16a", 0, 0, 0], ["Ga", "24d", 0.375, 0, 0.25], ["O", "96h", 0.0286, 0.0539, 0.6493]], "relaxed_in": "r²SCAN", "starting_structure": "a measured one from the Crystallography Open Database"}, "values": {"conductivity_W_per_m_K": null, "isotopically_pure_conductivity_W_per_m_K": null, "conductivity_in_100_nm_grains_W_per_m_K": 3.1, "frequency_below_which_heat_is_carried_in_100_nm_grains_cm-1": {"50%": 56, "90%": 167}, "percent_of_heat_by_the_lowest_three_branches_in_100_nm_grains": 65, "lattice_thermal_diffusivity_mm2_per_s": null, "isochoric_heat_capacity_MJ_per_m3_K": 2.7, "heat_carriers": null, "frequency_below_which_heat_is_carried_cm-1": {"50%": 45, "90%": 81}, "percent_of_heat_by_frequency_cm-1": {"0 to 40": 38, "40 to 60": 41, "60 to 80": 11, "80 to 100": 2, "100 to 120": 1, "120 to 140": 2, "140 to 160": 1, "over 160": 4}, "percent_of_heat_by_branch": {"1": 23, "2": 38, "3": 23, "4": 4, "5": 1, "6": 0, "7 to 240": 10}, "modes_that_carry_the_most_heat": [{"branch": 2, "at": "q = (1/5, 1/5, 0)", "equivalent_wavevectors": 12, "frequency_cm-1": 27, "speed_km_per_s": 3.4, "lifetime_ps": 140, "percent_of_heat": 20.6}, {"branch": 3, "at": "q = (1/5, 1/5, 0)", "equivalent_wavevectors": 12, "frequency_cm-1": 48, "speed_km_per_s": 6.1, "lifetime_ps": 42, "percent_of_heat": 18.9}, {"branch": 1, "at": "q = (1/5, 1/5, 0)", "equivalent_wavevectors": 12, "frequency_cm-1": 26, "speed_km_per_s": 3.3, "lifetime_ps": 68, "percent_of_heat": 9.2}, {"branch": 2, "at": "q = (2/5, 1/5, 1/5)", "equivalent_wavevectors": 24, "frequency_cm-1": 45, "speed_km_per_s": 3.1, "lifetime_ps": 38, "percent_of_heat": 6.8}, {"branch": 1, "at": "q = (2/5, 1/5, 1/5)", "equivalent_wavevectors": 24, "frequency_cm-1": 44, "speed_km_per_s": 3.2, "lifetime_ps": 30, "percent_of_heat": 5.3}, {"branch": 1, "at": "q = (2/5, 0, 0)", "equivalent_wavevectors": 6, "frequency_cm-1": 37, "speed_km_per_s": 3.2, "lifetime_ps": 73, "percent_of_heat": 3.9}, {"branch": 2, "at": "q = (2/5, 0, 0)", "equivalent_wavevectors": 6, "frequency_cm-1": 37, "speed_km_per_s": 3.2, "lifetime_ps": 73, "percent_of_heat": 3.9}, {"branch": 2, "at": "q = (3/5, 1/5, 0)", "equivalent_wavevectors": 24, "frequency_cm-1": 56, "speed_km_per_s": 2.8, "lifetime_ps": 27, "percent_of_heat": 3.4}], "heat_capacity_weighted_anharmonic_linewidth_percent_of_frequency": 1.8, "cubic_forces_at_classical_thermal_displacements_percent_of_harmonic": 15, "four_phonon_percent_of_heat_carrying_phonons_scattering": null, "tunnelling_percent_of_conductivity": null}, "measured": ["The measured thermal conductivity of the lattice is 8.2 W/(m K), on an undoped crystal (quoted by Ma et al., Materials, 2026).", "Defects scatter too, so a real sample's value tends to lie below a perfect crystal's."], "ground_state": {"method": "r²SCAN", "program": "dft", "energy_above_hull_meV_per_atom": 0, "magnetic_order": "antiferromagnetic", "kind_of_order_is_decided_in_this_method": false}, "notes_on_the_results": {"notes": ["The isotopes' scattering is by Tamura's formula, with each atom's density of modes from our own sum over 4,166 wavevectors, in place of phono3py's widths.", "The forces are those of the antiferromagnetic state that was calculated, at 0 K. Its spins then have less symmetry than the crystal, so the fit averages the force constants over their domains, and misses the harmonic forces by 0.8%. Heat that the spins carry is left out, and so is their scattering of phonons. That scattering would lower the lattice's part, above all where the spins are disordered. In our test at 300 K, MnF₂, MnO and MnTe, and NiO and Fe₂O₃ with a U, came out at 0.7 to 1.4 times their measured conductivities, but Cr₂O₃ at 3.4 times.", "The bulk crystal's conductivity isn't settled, since in the relaxation-time approximation it changes by 11% between a coarser mesh of phonons and this one. That goes for the figures that rest on it too, and the value in grains and the shares of the heat are only rough.", "The conductivity would be 3% higher without four-phonon scattering, and unchanged in the relaxation-time approximation.", "Our own correction for the longest sound waves, which phono3py's mesh samples poorly, gives 22% of the conductivity.", "Tunnelling isn't calculated again for the mean values without four-phonon scattering, with one isotope of each element and in grains, but is held at 0.75 W/(m K).", "By the fitted force constants, the lowest optical mode at Γ is 84 cm⁻¹, with 82% of its kinetic energy on Gd and 12% on Ga (11% on Ga1); and the lowest mode of the waves that double the cell, at N, is 62 cm⁻¹, moving the atoms mostly across the wavevector, with 55% of its kinetic energy on Gd, 29% on Ga (17% on Ga2 and 12% on Ga1) and 16% on O.", "A separate calculation of its harmonic spectrum, by frozen waves, found no imaginary mode at its own wavevectors.", "The remaining notes are on the crystal's structure and ground state.", "The magnetic order is undecided, since the lowest states are too close to rank with confidence.", "The gap depends on the order: in r²SCAN and on the same k-points, another state, with a net moment of 7.0 μB per formula unit, has a gap that is 0.07 eV narrower."]}, "run_times": {"this_property": ["Drawing of randomly displaced supercells: 4 s on 4 vCPUs (AMD EPYC).", "r²SCAN single point, 22 runs (spin-polarised): from 1.7 min (240 atoms, 2 k-points) to 6.7 min (400 atoms, 2 k-points) on 16 vCPUs (AMD EPYC), summing to 78 min.", "PBEsol single point, 2 runs (80 atoms, spin-polarised): 55 s (3×3×3 k-mesh) and 2.0 min (4×4×4 k-mesh) on 16 vCPUs (AMD EPYC).", "PBEsol relaxation (80 atoms, 3×3×3 k-mesh, spin-polarised, 5 steps): 68 s on 16 vCPUs (AMD EPYC).", "PBEsol single point with band energies, 2 runs (80 atoms, 4×4×4 k-mesh, spin-polarised): 2.6 min (bands at 23 k-points) and 2.7 min (bands at 14 k-points) on 16 vCPUs (AMD EPYC).", "PBEsol DFPT permittivity and Born charges with their ground state (80 atoms, 3×3×3 k-mesh, 4×4×4 k-mesh for the field's response in a reduced basis, spin-polarised): 51 min on 32 vCPUs (Intel Xeon).", "phono3py and FourPhonon, phonon Boltzmann transport with three-phonon scattering and randomly sampled four-phonon processes, after a fit of force constants to given forces (80 atoms, 125 three-phonon q-points): 12 min on 60 vCPUs (AMD EPYC).", "Together these used 63 vCPU-hours."]}}